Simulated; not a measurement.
{"series": "Impurities in place of the oxide's cation in the middle of the oxide, in a stack of monoclinic HfO₂(010) between Pt(111) electrodes, by the element", "what_changes": "the element", "about": "These values are gathered from the members' own records, and the series may have further members that aren't given here. A pair of members is compared in the methods that have both. The methods disagree on it if two put it in opposite orders, each by more than any stated margin, and it's otherwise too close to tell if one is within that margin. Signs are counted likewise. A percentage is null where the mean size is within the margin. Agreement between methods doesn't show that they're right.", "quantities": [{"quantity": "the formation energy at the electrode's Fermi level, with atoms from their elements, in eV", "methods_and_checks": ["Plane-wave PAW DFT, with waves that fade out about a cutoff of 510 eV and end at 561, a shifted 2×2×1 k-mesh and 0.2 eV of Gaussian smearing, extrapolated to none. The meta-GGA r²SCAN relaxed all the atoms, and so did the screened hybrid HSE06 for a defect that was put over 3.5 Å into the oxide. The other values, with the meta-GGA LAK's and the GGA PBEsol's, are single points on r²SCAN's structures. Each functional's last run had a search for lower electronic states, and a free spin unless a note says otherwise. A hybrid gives the oxide the widest gap of these, and is the least suited to the metal. Against 10 measured barriers for electrons, in stacks with stoichiometric interfaces, HSE06 was 1.34 eV off on average (42% of their size), mostly too low. That failed our check, as it did no better between like cases than predicting no change. Against 8 measured barriers for electrons, in stacks with oxidised interfaces, HSE06 was 0.80 eV off on average (25% of their size), mostly too low. That failed our check, as it did no better between like cases than predicting no change. A defect's shift of the barrier had the measured sign in 9 of 9 cases in HSE06, as a median over sites, though 7 of those medians were under 0.1 eV. No formation energy or size of a shift was checked. The cell is neutral, so any charge on the defect comes from the electrodes, whose Fermi level sets it. Every value is for this cell's 9.4 × 10¹³ defects per cm², with no correction to a lone defect. Inside the oxide that density favours smaller charges, lowers a positive defect's levels and raises a negative one's. No value has vibrations or temperature. The site lies 10.4 Å from the electrode's outer plane at interface 2, in the monoclinic HfO₂, where Hf167 had seven O."], "members": [{"member": "Al", "note": "Its charge state is −1 in HSE06, LAK and r²SCAN. With a free spin HSE06 makes a false magnet of this electrode (0.34 μB on its average atom), so its values here have no spin. With a free spin LAK makes a false magnet of this electrode (0.29 μB on its average atom), so its values here have no spin.", "HSE06": 3.38, "LAK": 3.23, "r²SCAN": 3.27}, {"member": "La", "note": "Its charge state is −1 in HSE06, LAK and r²SCAN. With a free spin HSE06 makes a false magnet of this electrode (0.34 μB on its average atom), so its values here have no spin. With a free spin LAK makes a false magnet of this electrode (0.29 μB on its average atom), so its values here have no spin.", "HSE06": 2.19, "LAK": 2.69, "r²SCAN": 2.19}], "agreement": {"margin": 0.05, "all methods": {"on_each_member's_sign": {"agree": 2, "disagree": 0}, "on_each_pair's_order": {"agree": 1, "disagree": 0}}, "LAK against HSE06": {"on_each_member's_sign": {"agree": 2, "disagree": 0}, "on_each_pair's_order": {"agree": 1, "disagree": 0}, "mean_difference": 0.175, "mean_absolute_difference_as_percent_of_the_mean_size": 11.7, "mean_absolute_difference_in_changes_between_members_as_percent_of_their_mean_size": 54.6}, "r²SCAN against HSE06": {"on_each_member's_sign": {"agree": 2, "disagree": 0}, "on_each_pair's_order": {"agree": 1, "disagree": 0}, "mean_difference": -0.055, "mean_absolute_difference_as_percent_of_the_mean_size": 2.0, "mean_absolute_difference_in_changes_between_members_as_percent_of_their_mean_size": 9.2}}}]}